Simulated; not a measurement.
{"formula": "KSb", "space_group": "P2_12_12_1", "property": "Mössbauer parameters", "of": {"nucleus": "121Sb"}, "method": {"name": "r²SCAN+rVV10", "program": "dft", "known_error": "In our tests its isomer shifts missed 16 measured ones by 0.5 mm/s on average, and its quadrupole couplings missed 83 measured ones of various elements, three of them Sb's, by 10% in the median."}, "notes": ["The parameters are for atoms at rest. Velocities are for the γ ray of 37.13 keV. The coupling is eQVzz, for the ground level's tabulated quadrupole moment Q of −543 mb (Stone, IAEA, INDC(NDS)-0833, 2021). A site's number counts its element's sites in the structure's order.", "The isomer shift is against InSb, from the density at the nucleus by a straight line that is fitted to the measured shifts of 16 sites. In our tests that line put InSb itself at +0.47 mm/s, and not at zero. How well it ranks similar crystals hasn't been tested.", "Spin–orbit coupling is left out, which can move the gradients at and beside Sb. In our tests it moved some heavy elements' by next to nothing, and Bi's in Bi₂Se₃ by over half.", "The remaining notes are on the crystal's structure and ground state.", "Without spin–orbit coupling, a narrow gap in r²SCAN+rVV10 of a compound of Sb, Te, Hg or Tl can be too wide as well as too narrow."], "values": {"sites": {"Sb1": {"isomer_shift_mm_per_s": -0.35, "quadrupole_coupling_mm_per_s": 18.51, "Vzz_1e21_V_per_m2": -42.2, "asymmetry": 0.55, "Vzz_axis": "at 87° to its shortest bond (to Sb)"}, "Sb2": {"isomer_shift_mm_per_s": -0.55, "quadrupole_coupling_mm_per_s": 18.06, "Vzz_1e21_V_per_m2": -41.2, "asymmetry": 0.47, "Vzz_axis": "at 86° to its shortest bond (to Sb)"}}, "mean_isomer_shift_mm_per_s": -0.45}, "structure": {"cell": {"a": 6.988, "b": 7.051, "c": 12.355}, "sites": [["K", "4a", 0.0942, 0.0955, 0.0796], ["K", "4a", 0.1714, 0.3435, 0.7107], ["Sb", "4a", 0.093, 0.5439, 0.9639], ["Sb", "4a", 0.1727, 0.1657, 0.3731]], "relaxed_in": "r²SCAN+rVV10", "starting_structure": "a calculated one from the Alexandria database"}, "ground_state": {"method": "r²SCAN+rVV10", "program": "dft", "energy_above_hull_meV_per_atom": 0, "magnetic_order": "none"}, "notes_on_the_results": {"notes": ["By Löwdin's projections, Sb1's valence shell holds 1.72 s and 3.90 p electrons, of which the p orbital along the axis of Vzz holds 1.70 electrons, and the two across it 1.10 each on average; Sb2's valence shell holds 1.73 s and 3.85 p electrons, of which the p orbital along the axis of Vzz holds 1.68 electrons, and the two across it 1.08 each on average. These counts move charge from anions to cations, so they compare only between sites with like neighbours, and to about 0.03 electron. In our tests such counts followed large changes of a gradient, but not always those of about 10%. In a few test crystals an s electron was worth about −19 mm/s of shift, and a p electron +1."]}, "run_times": {"this_property": ["r²SCAN+rVV10 single point with electric field gradients (16 atoms, 64 k-points): 23 s on 16 vCPUs (Intel Xeon).", "r²SCAN+rVV10 single point (16 atoms, 64 k-points): 78 s on 16 vCPUs (Intel Xeon).", "Together these used 27 vCPU-minutes."]}}